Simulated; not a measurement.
{"formula": "Sr2Rh3Sn4", "space_group": "Fmmm", "property": "Mössbauer parameters", "of": {"nucleus": "119Sn"}, "method": {"name": "r²SCAN", "program": "dft", "known_error": "In our tests its isomer shifts missed 27 measured ones by 0.12 mm/s on average, and its splittings were typically a quarter off, and too large for tin(II)."}, "notes": ["The parameters are for atoms at rest. Velocities are for the γ ray of 23.87 keV. The splitting has the sign of eQVzz, for the excited level's tabulated quadrupole moment Q of −132 mb (Stone, IAEA, INDC(NDS)-0833, 2021).", "The isomer shift is against CaSnO₃ or SnO₂, from the density at the nucleus by a straight line that is fitted to the measured shifts of 27 sites. How well it ranks similar crystals hasn't been tested.", "Spin–orbit coupling is left out, which can move the gradients at and beside Sn. In our tests it moved some heavy elements' by next to nothing, and Bi's in Bi₂Se₃ by over half."], "values": {"sites": {"Sn": {"isomer_shift_mm_per_s": 2.1, "quadrupole_splitting_mm_per_s": 1.32, "Vzz_1e21_V_per_m2": -15.8, "asymmetry": 0.25, "Vzz_axis": "at 34° to its shortest bond (to Rh)"}}}, "structure": {"cell": {"a": 5.947, "b": 10.375, "c": 13.569}, "sites": [["Sr", "8i", 0, 0, 0.3757], ["Rh", "4a", 0, 0, 0], ["Rh", "8e", 0.25, 0.25, 0], ["Sn", "16m", 0, 0.1708, 0.1497]], "relaxed_in": "r²SCAN", "starting_structure": "a calculated one from the Alexandria database"}, "ground_state": {"method": "r²SCAN", "program": "dft", "energy_above_hull_meV_per_atom": 116, "magnetic_order": "none"}, "notes_on_the_results": {"notes": ["By Löwdin's projections, Sn's valence shell holds 1.41 s and 2.61 p electrons, of which the p orbital along the axis of Vzz holds 0.97 electrons, and the two across it 0.82 each on average. These counts move charge from anions to cations, so they compare only between sites with like neighbours, and to about 0.03 electron. In our tests an imbalance of under 0.2 electron followed the gradient poorly. In a few test crystals an s electron was worth about +3.6 mm/s of shift, and a p electron −0.4."]}, "run_times": {"this_property": ["r²SCAN single point with electric field gradients, 2 runs (9 atoms): 8 s (864 k-points) and 14 s (1,920 k-points) on 16 vCPUs (AMD EPYC).", "r²SCAN single point (9 atoms, 480 k-points): 68 s on 4 vCPUs (Intel Xeon).", "Together these used 10 vCPU-minutes."]}}